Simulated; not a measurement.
{"formula": "La5InGa4", "space_group": "P4/mmm", "property": "electric field gradients and quadrupole couplings", "method": {"name": "r²SCAN", "program": "dft", "known_error": "In our tests on 74 crystals, 83 quadrupole couplings of various elements lay typically 10% from the measured ones, and within 25% four times in five, though small ones can be far off."}, "notes": ["The gradients are for atoms at rest. Vzz is the tensor's principal value of largest size. A coupling is the size of eQVzz/h, for the isotope's tabulated quadrupole moment Q (Stone, IAEA, INDC(NDS)-0833, 2021). A site's number counts its element's sites in the structure's order.", "Spin–orbit coupling is left out, which can move the gradients at and beside In. In our tests it moved some heavy elements' by next to nothing, and Bi's in Bi₂Se₃ by over half.", "At La1, La2, La3 and In, a coarser mesh of k-points may change the gradient by up to a quarter, or by 0.04 × 10²¹ V/m² where it is small."], "values": {"sites": {"La1": {"Vzz_1e21_V_per_m2": 0.75, "asymmetry": 0.0, "isotope": "139La", "quadrupole_coupling_size_MHz": 3.73, "highest_NQR_line_MHz": 0.799}, "La2": {"Vzz_1e21_V_per_m2": 0.89, "asymmetry": 0.0, "isotope": "139La", "quadrupole_coupling_size_MHz": 4.45, "highest_NQR_line_MHz": 0.954}, "La3": {"Vzz_1e21_V_per_m2": -1.09, "asymmetry": 0.0, "isotope": "139La", "quadrupole_coupling_size_MHz": 5.41, "highest_NQR_line_MHz": 1.16}, "In": {"Vzz_1e21_V_per_m2": -2.11, "asymmetry": 0.0, "isotope": "115In", "quadrupole_coupling_size_MHz": 39.4, "highest_NQR_line_MHz": 6.56}, "Ga1": {"Vzz_1e21_V_per_m2": 0.5, "asymmetry": 0.0, "Vzz_axis": "along c", "isotope": "69Ga", "quadrupole_coupling_size_MHz": 2.06, "highest_NQR_line_MHz": 1.03}, "Ga2": {"Vzz_1e21_V_per_m2": -0.66, "asymmetry": 0.0, "Vzz_axis": "along c", "isotope": "69Ga", "quadrupole_coupling_size_MHz": 2.74, "highest_NQR_line_MHz": 1.37}}}, "structure": {"cell": {"a": 3.79, "c": 19.229}, "sites": [["La", "1a", 0, 0, 0], ["La", "2g", 0, 0, 0.194], ["La", "2g", 0, 0, 0.3895], ["In", "1d", 0.5, 0.5, 0.5], ["Ga", "2h", 0.5, 0.5, 0.0968], ["Ga", "2h", 0.5, 0.5, 0.292]], "relaxed_in": "r²SCAN", "starting_structure": "a calculated one from the Alexandria database"}, "ground_state": {"method": "r²SCAN", "program": "dft", "energy_above_hull_meV_per_atom": 60, "magnetic_order": "none"}, "notes_on_the_results": {"notes": ["By Löwdin's projections, Ga1's p orbital along the axis of Vzz holds 0.70 electrons, and the two across it 0.71 each on average; Ga2's p orbital along the axis of Vzz holds 0.72 electrons, and the two across it 0.70 each on average. These counts move charge from anions to cations, so they compare only between sites with like neighbours, and to about 0.03 electron. In our tests an imbalance of under 0.2 electron followed the gradient poorly."]}, "run_times": {"this_property": ["r²SCAN single point with electric field gradients, 2 runs (10 atoms): 14 s (676 k-points) and 18 s (1,350 k-points) on 16 vCPUs (AMD EPYC).", "r²SCAN single point (10 atoms, 324 k-points): 61 s on 4 vCPUs (Intel Xeon).", "Together these used 13 vCPU-minutes."]}}